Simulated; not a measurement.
{"series": "Mo(CH2CHCH2)(CO)2* → Mo(CH2CHCH2)(CO)* + CO*, on the clean faces of conductors", "what_changes": "the face", "about": "These values are gathered from the members' own records, and the series may have further members that aren't given here. A pair of members is compared in the methods that have both. The methods disagree on it if two put it in opposite orders, each by more than any stated margin, and it's otherwise too close to tell if one is within that margin. Signs are counted likewise. A percentage is null where the mean size is within the margin. Agreement between methods doesn't show that they're right.", "quantities": [{"quantity": "the reaction's energy, in eV", "methods_and_checks": ["Plane-wave PAW DFT. rev-vdW-DF2 made the structures and vibrations, from starts that learned potentials proposed, and r²SCAN+rVV10, optB88-vdW and RPBE are single points on those structures. optB88-vdW is close kin to rev-vdW-DF2, so their agreement shows little, and RPBE has no dispersion, so it binds large fragments too weakly. A star marks what is adsorbed. Each fragment is alone in its cell on a clean face, where a film that grows is crowded and rough. Energies are electronic, with no zero-point energy unless they say so. Against 9 binding energies of H, O and small molecules on Ru, Rh and Ir, derived from measurements, the mean absolute error was 0.33 eV (29% of the mean size) in rev-vdW-DF2, 0.49 (43%) in r²SCAN+rVV10, 0.33 (29%) in optB88-vdW and 0.29 (25%) in RPBE. In rev-vdW-DF2, all of them were too strong. RPBE's error is mostly that of NH₃ and two alkanes, which it binds too weakly or not at all. In rev-vdW-DF2, 7 differences between them of over 0.2 eV (0.61 on average) were 25% off, and 100% had the right sign. So rev-vdW-DF2 missed our pass mark (0.2 eV and 25%, with differences under 50% off and 85% right in sign). Trends between faces are barely tested. No measured case had a halogen, a precursor or a large ligand, or was on Mo or a compound. In all 26 whole reactions that were checked against tabulated enthalpies (of metal halides, carbonyls and RuO₄), all four methods put the way from the gaseous precursor to the film too far uphill, by a mean 1.6 to 1.9 eV a molecule (47% to 57% of the mean size). Their spread doesn't show this error, and how it's shared among the steps is unknown."], "members": [{"member": "Mo(110)", "rev-vdW-DF2": 0.08, "r²SCAN+rVV10": 0.08, "optB88-vdW": 0.02, "RPBE": -0.15}, {"member": "Mo(111)", "rev-vdW-DF2": 0.06, "r²SCAN+rVV10": 0.11, "optB88-vdW": 0.08, "RPBE": -0.07}, {"member": "Mo(321)", "rev-vdW-DF2": -0.01, "r²SCAN+rVV10": 0.0, "optB88-vdW": -0.02, "RPBE": -0.06}], "agreement": {"margin": 0.05, "all methods but RPBE": {"on_each_member's_sign": {"agree": 1, "disagree": 0, "too_close_to_tell": 2}, "on_each_pair's_order": {"agree": 1, "disagree": 0, "too_close_to_tell": 2}}, "all methods": {"on_each_member's_sign": {"agree": 0, "disagree": 2, "too_close_to_tell": 1}, "on_each_pair's_order": {"agree": 0, "disagree": 1, "too_close_to_tell": 2}}, "r²SCAN+rVV10 against rev-vdW-DF2": {"on_each_member's_sign": {"agree": 2, "disagree": 0, "too_close_to_tell": 1}, "on_each_pair's_order": {"agree": 2, "disagree": 0, "too_close_to_tell": 1}, "mean_difference": 0.02, "mean_absolute_difference_as_percent_of_the_mean_size": null, "mean_absolute_difference_in_changes_between_members_as_percent_of_their_mean_size": 55.6}, "optB88-vdW against rev-vdW-DF2": {"on_each_member's_sign": {"agree": 1, "disagree": 0, "too_close_to_tell": 2}, "on_each_pair's_order": {"agree": 1, "disagree": 0, "too_close_to_tell": 2}, "mean_difference": -0.0167, "mean_absolute_difference_as_percent_of_the_mean_size": null, "mean_absolute_difference_in_changes_between_members_as_percent_of_their_mean_size": 88.9}, "RPBE against rev-vdW-DF2": {"on_each_member's_sign": {"agree": 0, "disagree": 2, "too_close_to_tell": 1}, "on_each_pair's_order": {"agree": 0, "disagree": 1, "too_close_to_tell": 2}, "mean_difference": -0.137, "mean_absolute_difference_as_percent_of_the_mean_size": null, "mean_absolute_difference_in_changes_between_members_as_percent_of_their_mean_size": 200.0}}}, {"quantity": "the barrier, as the rise from the reactants to the highest of them, the top and the products, in eV", "methods_and_checks": ["Plane-wave PAW DFT. rev-vdW-DF2 made the structures and vibrations, from starts that learned potentials proposed, and r²SCAN+rVV10, optB88-vdW and RPBE are single points on those structures. optB88-vdW is close kin to rev-vdW-DF2, so their agreement shows little, and RPBE has no dispersion, so it binds large fragments too weakly. A star marks what is adsorbed. Each fragment is alone in its cell on a clean face, where a film that grows is crowded and rough. Energies are electronic, with no zero-point energy unless they say so. Against 15 barriers of small molecules on Ru, Rh, Ir and NiAl, derived from measurements (three are those of functionals that match molecular beams, one of them RPBE), the mean absolute error was 0.41 eV (46% of the mean size) in rev-vdW-DF2, 0.50 (55%) in r²SCAN+rVV10, 0.35 (39%) in optB88-vdW and 0.16 (18%) in RPBE. On average rev-vdW-DF2 put the 7 from the gas 0.56 eV (77%) too low, the 5 splittings on the surface 0.29 eV (31%) too low and the 3 recombinations 0.28 eV (22%) too high. In rev-vdW-DF2, 29 differences between them of over 0.2 eV (0.87 on average) were 58% off, and 86% had the right sign. So rev-vdW-DF2 missed our pass mark (0.2 eV and 25%, with differences under 50% off and 85% right in sign). RPBE met it. Trends between faces are barely tested. No measured case had a halogen, a precursor or a large ligand, or was on Mo or a silicide. In all 26 whole reactions that were checked against tabulated enthalpies (of metal halides, carbonyls and RuO₄), all four methods put the way from the gaseous precursor to the film too far uphill, by a mean 1.6 to 1.9 eV a molecule (47% to 57% of the mean size). Their spread doesn't show this error, and how it's shared among the steps is unknown."], "members": [{"member": "Mo(110)", "r²SCAN+rVV10": 0.39, "optB88-vdW": 0.21, "RPBE": 0.02}, {"member": "Mo(111)", "note": "The minimum just after the top lies 0.23 eV below the products apart, so the way back from there is that much higher.", "rev-vdW-DF2": 0.1, "r²SCAN+rVV10": 0.11, "optB88-vdW": 0.09, "RPBE": 0.04}, {"member": "Mo(321)", "note": "On a rigid slab the saddle has no imaginary mode, so its lowest one is left out of the rates.", "rev-vdW-DF2": 0.52, "r²SCAN+rVV10": 0.53, "optB88-vdW": 0.57, "RPBE": 0.6}]}]}